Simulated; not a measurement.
{"material": "amorphous SiO₂/largely crystalline HfO₂ with an oxide layer of 50% Sc and 50% W", "family": "dipole layers between amorphous silica and largely crystalline hafnia", "design": {"dopant": "W", "codopant": "Sc", "share": 50}, "added_cations_1e14_per_cm2": {"Sc": 3.63, "W": 3.63}, "method": "Learned potentials made this structure. NEP89 quenched the two films, and PET-MAD relaxed them, and then, with every mass set to 25 u, melted the middle of the stack at 5000 K, held it at 3200 K for 4.5 ps, cooled it to 1400 K in 9 ps and then to 100 K, and relaxed it. r²SCAN at 500 eV (PAW, Γ point, dipole correction) then relaxed it for up to 12 steps, towards 0.12 eV/Å. Atoms tagged 0 stayed where the potentials put them, and those tagged 2 moved as one body. The undoped stacks' and crystalline oxides' values were calculated beforehand in the DFT code, with the same PAW files. A threshold shift is the vacuum step of a blank, which is the same stack with a layer of HfO₂, less this stack's.", "check_against_measurements": "This method missed its check: for six elements, differences between mean shifts were 0.32 V off, where 0.25 was allowed and predicting no change gives 0.44. That supports a large change's direction, and not its size. The other quantities are unchecked. Measured with Sc alone, in other stacks: −0.05 V for a whole film of its oxide, with fixed charge taken out (Adachi et al., ECS Transactions 11(4), 157, 2007). No measured shift was compared for W.", "limits": "There is no silicon channel, gate metal or fixed charge, and the layer was put at the interface by hand. The potentials have no explicit long-range electrostatics. PET-MAD's energies favour large dipoles more than r²SCAN's do, so it probably exaggerates differences between layers. The slab's free faces can set its gap. The melt's height is fixed by an assumed volume for each oxide, which the added thickness mostly repeats.", "note": "This is one small glass. Its step scatters from glass to glass by 0.6 to 1.2 V, depending on the layer, so only the mean of many is a prediction. A state's shares are as the DFT code divides it among the atoms, and another division would give other shares.", "zero_of_the_shifts": "The blank only adds HfO₂ to HfO₂, which should shift nothing, yet its vacuum step lies 0.26 ± 0.05 V from that of the stack with no layer, for an unknown cause. So the zero of these shifts is unsure by about that much, and those from the blank were mostly more negative than the measured ones. This layer's mean shift is negative from the blank and positive from the stack with no layer, so the calculation doesn't show which way it moves a threshold.", "threshold_shift_of_all_cells_V": {"mean": -0.121, "standard_error": 0.074, "cells": 128, "mean_from_the_stack_with_no_layer": 0.144}, "r2SCAN": {"vacuum_step_hafnia_less_silica_eV": -1.091, "slab_gap_eV": 2.998, "highest_filled_state_shares": {"O": 0.94, "Si": 0.0, "Hf": 0.06, "Sc": 0.0, "W": 0.0}, "lowest_empty_state_shares": {"O": 0.36, "Si": 0.01, "Hf": 0.05, "Sc": 0.03, "W": 0.55}, "threshold_shift_V": 0.037, "largest_force_left_eV_per_angstrom": 0.102, "dopants": {"Sc": {"effective_coordination_number": 5.02, "oxygen_bond_angstrom": 2.099, "share_of_its_oxygens_on_Si": 0.14, "share_of_its_oxygens_on_Hf": 0.67}, "W": {"effective_coordination_number": 4.48, "oxygen_bond_angstrom": 1.836, "share_of_its_oxygens_on_Si": 0.11, "share_of_its_oxygens_on_Hf": 0.58}}, "Si_O_Si_bridges": 45, "oxygens_on_one_Si": 6, "O_O_bonds": 0}, "structure_from_the_learned_potentials": {"cell_angstrom": [10.5, 10.5, 30.0], "elements": "O Si O O O Si Si Si Si O O Si O O Si O O Si O O O Si O O O O O Si Si Si O O O O O Si O Si O Si O O O Si Si O O O Si Si O O Si O Si O O O O O O Si O O Si O O O O O O Si Hf O O Hf O Hf O Hf O O Hf O Hf O O O O O Hf Hf Hf O O Hf O O O Hf O Hf O Hf O O O O Hf Hf Hf Hf O Hf O O O Hf O O O O O Hf O Hf O O O O Hf O O O O Hf O O O O O Hf O O O O Sc O O W O O O Sc O O O W Sc O O O W O O Sc W O O O", "tags": "00010110100001111010110111100011010001011100000110011110100001100101011122221121112222111111222122112222111122111222211221212211111221112122221111111111111111111111111111", "positions_angstrom": [[9.705, 2.914, 5.548], [5.353, 4.503, 6.959], [2.316, 9.972, 6.073], [6.262, 3.701, 10.829], [0.91, 6.389, 7.889], [10.372, 6.632, 11.297], [4.986, 10.476, 12.026], [0.956, 6.766, 6.29], [1.74, 6.871, 13.31], [6.154, 0.969, 8.155], [7.594, 1.298, 5.986], [10.492, 2.656, 8.699], [0.578, 3.699, 7.603], [7.55, 9.055, 10.13], [4.992, 2.714, 11.122], [1.128, 6.996, 10.305], [1.649, 9.928, 10.701], [9.18, 1.547, 6.325], [5.077, 10.114, 10.426], [6.654, 5.392, 6.58], [1.423, 3.237, 11.663], [2.074, 9.634, 12.236], [1.204, 1.643, 9.077], [8.631, 0.704, 14.199], [9.131, 9.312, 12.253], [5.356, 1.568, 12.202], [10.128, 5.093, 11.712], [7.882, 5.614, 7.585], [3.874, 9.891, 6.61], [2.011, 6.292, 9.075], [0.221, 7.261, 12.776], [6.463, 6.382, 10.222], [5.508, 2.968, 6.442], [2.316, 5.56, 12.563], [10.183, 0.298, 5.976], [0.75, 9.684, 6.539], [4.953, 0.424, 5.907], [7.68, 7.455, 9.819], [9.308, 1.839, 7.924], [2.518, 4.407, 11.444], [9.72, 0.111, 10.052], [3.93, 3.738, 11.751], [0.666, 5.363, 5.467], [6.073, 1.426, 6.589], [3.725, 6.947, 6.772], [9.153, 5.271, 6.741], [5.13, 4.514, 8.58], [2.43, 4.931, 9.891], [10.341, 3.522, 11.523], [10.303, 4.247, 6.282], [4.221, 5.457, 6.315], [9.838, 3.238, 10.025], [0.747, 0.096, 9.514], [7.836, 0.951, 11.654], [6.337, 4.816, 9.67], [3.804, 10.355, 8.174], [9.592, 2.638, 12.618], [2.442, 7.147, 5.836], [4.506, 8.368, 6.535], [0.769, 9.697, 8.172], [0.193, 8.203, 6.073], [8.518, 10.088, 11.006], [5.911, 9.422, 12.772], [7.91, 7.113, 8.236], [4.909, 0.551, 9.124], [2.592, 8.123, 12.673], [7.689, 4.542, 8.807], [4.437, 1.985, 9.782], [3.37, 6.848, 8.368], [3.416, 0.006, 12.552], [9.006, 7.069, 10.628], [8.292, 1.763, 13.016], [1.077, 6.574, 24.095], [1.068, 2.571, 22.527], [1.076, 5.097, 22.711], [4.575, 1.32, 24.107], [0.638, 3.979, 19.484], [4.862, 9.072, 16.816], [2.826, 5.423, 24.527], [1.134, 2.273, 20.421], [7.308, 2.975, 13.649], [8.615, 9.455, 16.194], [6.324, 3.983, 23.001], [6.326, 0.171, 24.534], [1.073, 1.316, 24.107], [8.072, 10.35, 22.713], [6.071, 3.948, 20.943], [2.937, 3.676, 20.764], [6.305, 6.7, 20.513], [7.346, 2.26, 16.945], [8.05, 7.439, 16.427], [4.639, 2.311, 20.381], [8.075, 6.572, 24.098], [4.571, 7.82, 22.519], [1.075, 10.352, 22.705], [9.539, 9.375, 14.159], [2.823, 2.613, 24.481], [8.07, 2.573, 22.521], [1.706, 1.614, 15.467], [2.894, 10.282, 19.04], [6.327, 7.862, 24.475], [8.074, 1.321, 24.105], [4.576, 10.348, 22.718], [2.825, 3.981, 23.005], [4.403, 8.799, 18.847], [6.037, 7.6, 16.07], [1.278, 1.222, 18.536], [4.253, 9.141, 14.886], [6.324, 9.234, 23.003], [9.824, 9.237, 22.991], [8.009, 7.815, 20.253], [9.986, 5.186, 18.297], [2.819, 1.12, 20.613], [4.575, 6.567, 24.102], [2.818, 7.865, 24.472], [9.817, 2.617, 24.483], [8.07, 7.822, 22.512], [0.934, 7.824, 20.321], [9.713, 9.084, 20.855], [9.826, 5.428, 24.525], [4.574, 5.096, 22.712], [4.468, 1.032, 18.749], [9.825, 7.868, 24.462], [4.295, 7.448, 20.314], [4.571, 2.569, 22.522], [2.823, 9.234, 22.997], [4.468, 5.961, 18.921], [2.736, 8.995, 20.796], [9.816, 1.603, 20.665], [6.837, 9.33, 20.859], [6.237, 4.992, 19.334], [9.826, 0.173, 24.523], [6.325, 5.421, 24.526], [7.674, 7.886, 18.324], [1.652, 6.662, 14.904], [8.071, 0.621, 20.716], [2.82, 0.171, 24.526], [9.879, 6.604, 19.873], [8.074, 5.1, 22.71], [1.077, 7.822, 22.509], [6.322, 2.614, 24.476], [9.823, 3.985, 23.006], [6.387, 1.45, 20.639], [1.49, 5.921, 17.813], [5.079, 3.442, 18.647], [9.929, 6.759, 16.842], [2.763, 4.841, 19.078], [8.208, 0.208, 18.716], [8.047, 4.95, 18.548], [8.175, 0.627, 17.006], [3.171, 10.34, 16.934], [10.483, 3.708, 16.833], [7.662, 5.259, 15.715], [5.314, 2.042, 17.21], [8.06, 7.922, 14.361], [6.194, 0.098, 16.709], [2.464, 6.476, 20.373], [6.562, 4.357, 14.67], [5.952, 7.955, 14.055], [0.782, 8.958, 15.716], [9.846, 1.225, 16.796], [2.566, 3.285, 17.498], [1.132, 2.328, 16.987], [5.856, 5.695, 13.748], [3.16, 7.665, 16.75], [2.471, 10.137, 15.073], [1.433, 7.458, 16.712], [1.345, 8.572, 18.451], [5.298, 3.587, 15.636], [1.021, 10.049, 13.405]]}, "structure_after_r2SCAN": {"cell_angstrom": [10.5, 10.5, 30.0], "elements": "O Si O O O Si Si Si Si O O Si O O Si O O Si O O O Si O O O O O Si Si Si O O O O O Si O Si O Si O O O Si Si O O O Si Si O O Si O Si O O O O O O Si O O Si O O O O O O Si Hf O O Hf O Hf O Hf O O Hf O Hf O O O O O Hf Hf Hf O O Hf O O O Hf O Hf O Hf O O O O Hf Hf Hf Hf O Hf O O O Hf O O O O O Hf O Hf O O O O Hf O O O O Hf O O O O O Hf O O O O Sc O O W O O O Sc O O O W Sc O O O W O O Sc W O O O", "tags": "00010110100001111010110111100011010001011100000110011110100001100101011122221121112222111111222122112222111122111222211221212211111221112122221111111111111111111111111111", "positions_angstrom": [[9.705, 2.914, 5.548], [5.353, 4.503, 6.959], [2.316, 9.972, 6.073], [6.314, 3.659, 10.798], [0.91, 6.389, 7.889], [10.389, 6.576, 11.343], [5.154, 10.418, 11.982], [0.956, 6.766, 6.29], [1.898, 6.844, 13.206], [6.154, 0.969, 8.155], [7.594, 1.298, 5.986], [10.492, 2.656, 8.699], [0.578, 3.699, 7.603], [7.643, 9.021, 10.108], [5.056, 2.674, 11.115], [1.114, 6.949, 10.312], [1.796, 9.947, 10.605], [9.18, 1.547, 6.325], [5.148, 10.082, 10.38], [6.654, 5.392, 6.58], [1.51, 3.199, 11.579], [2.221, 9.613, 12.123], [1.204, 1.643, 9.077], [8.763, 0.622, 14.188], [9.294, 9.28, 12.174], [5.452, 1.524, 12.174], [10.184, 5.04, 11.817], [7.882, 5.614, 7.585], [3.874, 9.891, 6.61], [2.011, 6.292, 9.075], [0.334, 7.243, 12.794], [6.47, 6.369, 10.225], [5.508, 2.968, 6.442], [2.405, 5.538, 12.435], [10.183, 0.298, 5.976], [0.75, 9.684, 6.539], [4.953, 0.424, 5.907], [7.713, 7.418, 9.83], [9.308, 1.839, 7.924], [2.598, 4.364, 11.356], [9.784, 0.125, 10.039], [4.004, 3.715, 11.72], [0.666, 5.363, 5.467], [6.073, 1.426, 6.589], [3.725, 6.947, 6.772], [9.153, 5.271, 6.741], [5.13, 4.514, 8.58], [2.46, 4.904, 9.817], [10.428, 3.482, 11.521], [10.303, 4.247, 6.282], [4.221, 5.457, 6.315], [9.869, 3.281, 10.023], [0.798, 0.102, 9.498], [7.922, 0.901, 11.642], [6.342, 4.805, 9.67], [3.804, 10.355, 8.174], [9.779, 2.489, 12.585], [2.442, 7.147, 5.836], [4.506, 8.368, 6.535], [0.769, 9.697, 8.172], [0.193, 8.203, 6.073], [8.601, 10.052, 10.981], [6.157, 9.379, 12.629], [7.91, 7.113, 8.236], [4.909, 0.551, 9.124], [2.702, 8.089, 12.52], [7.689, 4.542, 8.807], [4.43, 1.962, 9.797], [3.37, 6.848, 8.368], [3.585, -0.08, 12.538], [8.999, 6.957, 10.68], [8.443, 1.679, 12.988], [1.502, 6.525, 23.829], [1.494, 2.522, 22.261], [1.502, 5.048, 22.445], [5.0, 1.271, 23.842], [1.02, 3.894, 19.258], [5.235, 9.026, 16.59], [3.252, 5.374, 24.262], [1.532, 2.193, 20.172], [7.473, 2.917, 13.526], [8.979, 9.349, 16.031], [6.749, 3.934, 22.735], [6.752, 0.122, 24.268], [1.498, 1.268, 23.841], [8.498, 10.301, 22.447], [6.497, 3.876, 20.676], [3.358, 3.612, 20.502], [6.708, 6.613, 20.28], [7.655, 2.249, 16.535], [8.388, 7.339, 16.257], [5.072, 2.242, 20.13], [8.5, 6.524, 23.832], [4.996, 7.771, 22.254], [1.5, 10.303, 22.44], [9.811, 9.277, 14.053], [3.249, 2.564, 24.216], [8.495, 2.524, 22.256], [2.104, 1.579, 15.217], [3.297, 10.236, 18.802], [6.752, 7.814, 24.209], [8.499, 1.272, 23.84], [5.001, 10.299, 22.453], [3.25, 3.932, 22.74], [4.795, 8.74, 18.604], [6.374, 7.519, 15.9], [1.666, 1.159, 18.269], [4.584, 9.006, 14.68], [6.75, 9.186, 22.737], [10.249, 9.188, 22.726], [8.429, 7.686, 20.029], [10.387, 5.108, 18.062], [3.226, 1.058, 20.361], [5.0, 6.518, 23.837], [3.244, 7.817, 24.207], [10.242, 2.568, 24.218], [8.496, 7.774, 22.247], [1.344, 7.754, 20.091], [10.128, 9.011, 20.593], [10.251, 5.379, 24.259], [4.999, 5.048, 22.446], [4.895, 0.947, 18.506], [10.25, 7.819, 24.197], [4.711, 7.388, 20.064], [4.996, 2.52, 22.256], [3.248, 9.185, 22.732], [4.873, 5.899, 18.674], [3.144, 8.94, 20.544], [10.237, 1.481, 20.426], [7.278, 9.244, 20.584], [6.628, 4.922, 19.076], [10.251, 0.124, 24.257], [6.75, 5.372, 24.26], [8.047, 7.846, 18.126], [1.956, 6.578, 14.78], [8.472, 0.518, 20.406], [3.245, 0.122, 24.26], [10.297, 6.523, 19.652], [8.499, 5.051, 22.444], [1.502, 7.773, 22.243], [6.747, 2.565, 24.211], [10.248, 3.936, 22.741], [6.783, 1.345, 20.461], [1.867, 5.869, 17.634], [5.503, 3.358, 18.389], [10.295, 6.693, 16.644], [3.178, 4.78, 18.834], [8.51, 0.307, 18.366], [8.442, 4.921, 18.301], [8.526, 0.641, 16.627], [3.562, 10.316, 16.689], [10.904, 3.68, 16.577], [7.94, 5.195, 15.556], [5.617, 1.968, 16.932], [8.35, 7.815, 14.197], [6.535, 0.055, 16.375], [2.889, 6.418, 20.133], [6.796, 4.332, 14.533], [6.252, 7.859, 13.889], [1.156, 8.91, 15.544], [10.213, 1.213, 16.484], [2.987, 3.212, 17.254], [1.537, 2.285, 16.738], [6.123, 5.655, 13.567], [3.514, 7.6, 16.565], [2.824, 10.077, 14.854], [1.788, 7.421, 16.554], [1.713, 8.542, 18.227], [5.491, 3.624, 15.481], [1.185, 10.048, 13.278]]}, "run_times": ["melt and quench of 2 cells with the learned potential PET-MAD, 64 runs (170 atoms): 4,254 to 5,451 s each on 4 vCPUs (AMD EPYC).", "r²SCAN relaxation, 128 runs (170 atoms): 150 to 1,060 s each on 16 vCPUs (AMD EPYC, Intel Xeon).", "HSE06 single point, 4 runs (170 atoms): 448 to 1,343 s each on 16 vCPUs (AMD EPYC, Intel Xeon)."]}